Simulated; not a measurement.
{"formula": "Y2PdZn3Ga4", "space_group": "P-4m2", "property": "optical response and colour of a metal", "method": {"name": "r²SCAN", "program": "dft", "known_error": "In our tests on 21 metals, its reflectance near 633 nm missed the measured one by 4 percentage points in the median, but by 19 to 28 in copper, TiN and AuAl₂, and in an earlier test by 38 in VN."}, "notes": ["The spectrum is that of independent particles, without local fields or spin–orbit coupling. The free electrons' damping isn't calculated, but taken as 0.1 eV. The transitions between bands are smeared by 0.1 eV, and their lifetimes, which would smooth peaks and dips, are left out.", "A reflectance is a flat surface's at normal incidence, and the colour is that of its mirror reflection in daylight. They and ε are means over polarisations. The film is free-standing and has that mean ε, and the sunlight is AM1.5G. The sphere is far smaller than the wavelength, and a value for a range is a mean over photon energy.", "The lowest plasmon is taken as the first energy at which ε₁ rises through zero with an ε₂ under 2, or under 5 if that zero is sharp. The strongest peak of energy loss can lie far higher. Over 8 eV ε₁ often grazes zero, so the plasmon can be many eV wide, and another zero could have counted. Its energy hasn't been tested against measurement."], "structure": {"cell": {"a": 4.127, "c": 10.569}, "sites": [["Y", "2g", 0, 0.5, 0.2489], ["Pd", "1a", 0, 0, 0], ["Zn", "1b", 0.5, 0.5, 0], ["Zn", "2g", 0, 0.5, 0.6384], ["Ga", "1c", 0.5, 0.5, 0.5], ["Ga", "1d", 0, 0, 0.5], ["Ga", "2g", 0, 0.5, 0.8651]], "relaxed_in": "r²SCAN", "starting_structure": "a calculated one from the Alexandria database"}, "values": {"unscreened_plasma_energy_of_free_electrons_eV": 5.26, "least_unscreened_plasma_energy_over_polarisations_eV": 5.12, "polarisation_of_plasmon_and_onset": "none, as they are those of the mean ε", "lowest_plasmon_eV": 13.85, "interband_onset_eV": null, "reflectance_percent": {"450 nm": 54, "550 nm": 57, "633 nm": 58, "650 nm": 58}, "permittivity_at_633_nm": {"ε1": -4.0, "ε2": 22}, "interband_ε2": {"0.5 eV": 53, "0.75 eV": 38, "1 eV": 32, "1.25 eV": 24, "1.5 eV": 23, "2 eV": 21, "3 eV": 15, "5 eV": 8.3}, "plasmonic_quality_−ε1/ε2_at_633_nm": 0.19, "colour_CIELAB": {"L*": 80, "a*": -1, "b*": 3, "C*": 3}, "sunlight_absorbed_by_an_opaque_piece_percent": 37, "daylight_through_a_10_nm_film_percent": 22, "width_of_hyperbolic_range_eV": 0.0, "absorption_of_a_small_sphere_in_water_um2_per_um3": {"400 to 700 nm": 15, "700 to 1350 nm": 5.3}, "mean_interband_ε2_from_800_to_2500_nm": 33}, "ground_state": {"method": "r²SCAN", "program": "dft", "energy_above_hull_meV_per_atom": 40, "magnetic_order": "none"}, "notes_on_the_results": {"notes": ["The free electrons' plasma energy is 5.26 eV (5.3 across c and 5.1 along c). With the transitions between bands, the lowest plasmon lies at 13.85 eV, where the mean ε₁ rises through zero and ε₂, with the free electrons' part, is 0.49.", "The mean ε₂ of the transitions between bands is already over 1 at 0.3 eV, the lowest energy that is looked at, so no onset is given. A clear window, in which it stays under 1 just above the plasmon, is looked for only where the plasmon lies under 5 eV.", "At 633 nm, by axis, ε is −5.0 + 26i across c and −2.2 + 14i along c. Depending on the polarisation, it reflects 61% across c and 51% along c, a contrast of 10 points.", "The absorption of a small sphere of it in water has no strong, clear peak between 0.5 and 5 eV, but rises to 65 μm² per μm³ by 5 eV. The sphere's plasmon needs ε₁ near −3.5 and a small ε₂.", "From 1.41 eV to 1.62 eV, ε₁ is negative for one polarisation and positive for another. But to count as hyperbolic it has to be larger in size than ε₂ in both, and no such range is 0.05 eV wide. Within that stretch it comes nearest at 1.52 eV, where ε is 3.3 + 29i across c and −12 + 14i along c."]}, "run_times": {"this_property": ["r²SCAN single point with independent-particle optics (10 atoms, 324 k-points, 162-point k-mesh for the optics, 134 bands, k·p interpolation between the k-points): 1.7 min on 4 vCPUs (AMD EPYC)."]}}